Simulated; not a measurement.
{"formula": "C10Cl8", "space_group": "P2_1/c", "property": "point defect", "of": {"defect": "O on Cl's site", "site": ["Cl", "4e", 0.2454, 0.5694, 0.2563]}, "method": {"name": "DD-RSH-CAM supercell at one k-point, with the atoms held where r²SCAN+rVV10 left them after a search in PBEsol, and corrected for its size", "program": "VASP 6.6.1, with our DFT code for the band gap and the permittivities, and pydefect 0.10.1 for the correction", "known_error": "Four deep acceptors' levels were 0.4 to 1.2 eV deeper than measured."}, "notes": ["The remaining notes are on the crystal's structure and ground state.", "In a crystal of molecules, the gap in r²SCAN+rVV10 was typically 35 to 45% narrower than by G₀W₀ in our tests."], "caution": "Some of these results are doubtful; see the notes after them.", "values": {"stable_charges": null, "transition_levels": null}, "structure": {"cell": {"a": 9.655, "b": 7.086, "c": 19.317, "beta": 111.02}, "sites": [["C", "4e", 0.0334, 0.1245, 0.2373], ["C", "4e", 0.0578, 0.1752, 0.1162], ["C", "4e", 0.0946, 0.6797, 0.4181], ["C", "4e", 0.1075, 0.1294, 0.316], ["C", "4e", 0.1248, 0.1243, 0.1924], ["C", "4e", 0.1238, 0.6185, 0.3006], ["C", "4e", 0.1855, 0.6376, 0.3769], ["C", "4e", 0.2596, 0.1053, 0.3477], ["C", "4e", 0.277, 0.0723, 0.2267], ["C", "4e", 0.3433, 0.0636, 0.3029], ["Cl", "4e", 0.0176, 0.1822, 0.3759], ["Cl", "4e", 0.1608, 0.2435, 0.5662], ["Cl", "4e", 0.1757, 0.7356, 0.5099], ["Cl", "4e", 0.2454, 0.5694, 0.2563], ["Cl", "4e", 0.3487, 0.1178, 0.4417], ["Cl", "4e", 0.3726, 0.6151, 0.4226], ["Cl", "4e", 0.3777, -0.0074, 0.1754], ["Cl", "4e", 0.4748, 0.4986, 0.156]], "relaxed_in": "r²SCAN+rVV10", "starting_structure": "a measured one from the Crystallography Open Database"}, "ground_state": {"method": "r²SCAN+rVV10", "program": "our DFT code", "energy_above_hull_meV_per_atom": 128, "magnetic_order": "none"}, "notes_on_the_results": {"notes": ["Charges from +1 to −1 were calculated, in a supercell of 144 atoms whose images lie 12.0 Å apart. There, at one mean-value k-point, away from Γ, VASP relaxed eleven defect structures with PBEsol, and then, with r²SCAN+rVV10, the best at each charge that the defect held. A relaxation stops, often at its first step in the second functional, once it is predicted to gain under 4 meV more in the first or 8 meV in the second, and that gain is counted. One that runs out of steps may have up to 50 meV left. The size correction (after Kumagai and Oba) uses a static permittivity of 2.4 to 4.3 by axis. Of three sites it is on the one that is lowest at a charge of −1, by 0.01 and 0.09 eV in PBEsol. Its other charges were started only there, and on another site its levels may differ. Of the eight sites that Cl has, only three were calculated.", "VASP then ran DD-RSH-CAM on three of the defect's structures and on the perfect cell, with the atoms held. Those are the states that were stable in r²SCAN or might become so, and the hybrid hasn't tested any other charge. The valence-band top is the perfect cell's highest level, moved by r²SCAN's step from its k-point to the true top, and the gap of 4.1 eV is DD-RSH-CAM's by our DFT code. DD-RSH-CAM's share of exact exchange falls from 100% at short range to 29% at long range, which is the inverse of the crystal's electronic permittivity, and is half way between at 0.4 Å.", "Its levels in DD-RSH-CAM aren't settled, since at a charge of +1 a carrier has a wide orbital, which in so small a cell gains up to 0.4 eV too much by exchange with itself.", "Counting from the valence-band top, the study from r²SCAN+rVV10's energies, in HSE06's gap of 2.9 eV, has (0/−1) at 1.86 eV. That puts (0/−1) 1.05 eV below HSE06's conduction-band bottom.", "These further numbers aren't settled. By DD-RSH-CAM's own states, at +1, 0 and −1, (+1/0) lies 0.14 eV above the valence-band top, and (0/−1) lies 1.46 eV below the conduction-band bottom. The energy of so spread a hole depends on the cell. At its one k-point, the perfect crystal's highest filled level lies 0.00 eV below the valence-band top, and the hole gains up to 0.38 eV by exchange with itself."]}, "run_times": {"this_property": ["Our DFT code, r²SCAN DFPT permittivity and Born charges with their ground state (72 atoms, 12 k-points, further k-points of its own for the field's response): 1.8 min on 16 vCPUs (Intel Xeon).", "Our DFT code, RPA@r²SCAN dielectric matrix at one q-point with its ground state (72 atoms, 2 k-points, 5,146 empty bands, 100 eV screening cutoff): 15 min on 16 vCPUs (Intel Xeon).", "Our DFT code, DD-RSH-CAM single point (72 atoms, 4 k-points): 4.0 min on 32 vCPUs (Intel Xeon).", "Our DFT code, DD-RSH-CAM's screened stand-in single point with band energies (72 atoms, 4 k-points, bands at 3 k-points): 8.7 min on 32 vCPUs (Intel Xeon).", "Our DFT code, r²SCAN single point, 2 runs (72 atoms): 8 s (8 k-points) and 27 s (36 k-points) on 16 vCPUs (Intel Xeon).", "Our DFT code, r²SCAN single point with band energies, 4 runs (72 atoms): from 30 s (18 k-points, bands at 4 k-points) to 74 s (8 k-points, bands at 38 k-points) on 16 vCPUs, summing to 3.6 min.", "Our DFT code, HSE06 single point with band energies (72 atoms, 4 k-points, bands at 3 k-points): 4.3 min on 32 vCPUs (Intel Xeon).", "Our DFT code, r²SCAN DFPT Γ-point phonons, permittivity and Born charges with their ground state (72 atoms, 12 k-points, further k-points of its own for the field's response): 8.0 min on 16 vCPUs (Intel Xeon).", "pydefect, finite-size charge corrections, 12 runs: 2 to 4 s each on 4 vCPUs (AMD EPYC), summing to 32 s.", "Its runs, timed or not, include those on the perfect crystal, and the semilocal search for the defect's structures."]}}